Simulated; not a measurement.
{"material": "amorphous La₂Sr₂O₅ on GaN", "family": "amorphous insulators on GaN and silicon carbide", "design": {"channel": "GaN", "host": "Sr", "guest": "La", "share": 0.5, "nitrogen": 0}, "what": "one cell of amorphous La₂Sr₂O₅", "formula": "La22Sr22O55", "method": "Quenched from the melt with the learned potential PET-MAD, which also gave the vibrations, and relaxed with its cell in r²SCAN (our DFT code). The gap with vibrations is from one snapshot, so its difference from the gap at rest is noisy. A gap is at Γ. It passes over one filled level for every 20 anions, and up to as many empty ones that are spread over fewer than ten atoms. The optical permittivity is from r²SCAN in VASP.", "check_against_measurements": {"summary": "Barriers for holes were compared with 18 photoemission values from three groups, mostly of simple oxides on GaN. A change of insulator within one group's values was 0.63 eV off, against 1.03 eV for predicting no change, but among the metal oxides alone it was hardly better than predicting no change. Barriers for electrons failed the same check (1.6 eV off, no better than no change), and oxynitrides, the interface's own dipole and the other properties are unchecked.", "properties": {"barrier for holes": {"bar": "missed, with an error in a change of 0.63 eV, where 0.5 was allowed and predicting no change gives 1.03", "least_change_taken_as_resolved": "0.65 eV"}}, "failed": {"barrier for electrons": "an error in a change of 1.63 eV, against a bar of 0.50 and 1.60 for predicting no change"}}, "known_limit": "Against 12 measured cases on GaN and SiC, ten of this method's conduction edges were within about 0.8 eV, as often high as low. MgO's was about 3 eV too low, and that of an oxide of Al and Ti 1.5 eV too high. So a change in the barrier for electrons between insulators was no better than predicting none.", "caveats": ["By our own rule, a cell is partly crystallised if its cations' strongest Bragg peak is over half a perfect crystal's. Glassy ones have 0.15 to 0.4 of it, and some lie between.", "The hybrid's gaps of these glasses can miss those of real films by about 2 eV either way. Silica's is 9.9 eV against a measured 8.9 (Afanas'ev and Stesmans, 2000), and MgO's barriers on GaN are 2.3 eV for holes and 0.1 for electrons, against a measured 1.2 and 2.8 (Supardan and colleagues, 2019)."], "quench_ps": 13.8, "partly_crystallised": false, "density_g_cm3": 5.009, "optical_permittivity_zz": 3.59, "gap_ev": {"r2scan": 3.099, "hse06": 4.051, "dielectric_dependent_pbe0": 5.019, "dielectric_dependent_pbe0_with_vibrations": 4.79}, "cations": {"La": {"anions_around": 5.545, "median_bond_angstrom": 2.417}, "Sr": {"anions_around": 5.318, "median_bond_angstrom": 2.524}}, "largest_force_left_ev_angstrom": 0.047, "structure_from_learned_potential": {"lattice_angstrom": [[12.626, 0.0, 0.0], [0.0, 12.626, 0.0], [0.0, 0.0, 12.626]], "sites_fractional": [["O", 0.7955, 0.7131, 0.0043], ["La", 0.1133, 0.5995, 0.9896], ["La", 0.4501, 0.7007, 0.2661], ["O", 0.7319, 0.8112, 0.2924], ["O", 0.6277, 0.5162, 0.9329], ["Sr", 0.0309, 0.091, 0.8463], ["O", 0.6218, 0.0454, 0.6174], ["La", 0.0156, 0.6741, 0.5129], ["Sr", 0.8218, 0.5459, 0.9136], ["O", 0.0168, 0.2926, 0.8159], ["La", 0.9365, 0.81, 0.9193], ["O", 0.4137, 0.1281, 0.6306], ["O", 0.7717, 0.4598, 0.7459], ["O", 0.5104, 0.7864, 0.105], ["O", 0.4239, 0.4653, 0.5227], ["La", 0.1175, 0.2308, 0.2758], ["O", 0.1326, 0.059, 0.2543], ["O", 0.8587, 0.7609, 0.5409], ["La", 0.7713, 0.1441, 0.5618], ["O", 0.6193, 0.3045, 0.2068], ["Sr", 0.7702, 0.2186, 0.2884], ["La", 0.5847, 0.4922, 0.7622], ["O", 0.2684, 0.9121, 0.0768], ["O", 0.1153, 0.1774, 0.0148], ["Sr", 0.4934, 0.6405, 0.5487], ["O", 0.1046, 0.0918, 0.6609], ["O", 0.9982, 0.4817, 0.5555], ["O", 0.295, 0.0074, 0.4862], ["Sr", 0.5757, 0.4092, 0.408], ["Sr", 0.0901, 0.9858, 0.0851], ["La", 0.7197, 0.6688, 0.4103], ["Sr", 0.5271, 0.1513, 0.7819], ["O", 0.1117, 0.6106, 0.372], ["O", 0.6631, 0.5427, 0.5572], ["O", 0.6825, 0.1962, 0.8933], ["O", 0.6547, 0.0663, 0.3701], ["O", 0.9124, 0.9872, 0.9706], ["La", 0.1874, 0.7638, 0.7402], ["O", 0.294, 0.6427, 0.1534], ["O", 0.4598, 0.2366, 0.4204], ["O", 0.2397, 0.6703, 0.8857], ["Sr", 0.4216, 0.002, 0.9953], ["La", 0.8331, 0.2836, 0.8089], ["O", 0.4847, 0.3371, 0.7494], ["Sr", 0.305, 0.9744, 0.2555], ["La", 0.0577, 0.2591, 0.6044], ["La", 0.2731, 0.0318, 0.6814], ["O", 0.8514, 0.0954, 0.7497], ["Sr", 0.9474, 0.9259, 0.6577], ["Sr", 0.5373, 0.8713, 0.7023], ["O", 0.8392, 0.3715, 0.9821], ["La", 0.1465, 0.7186, 0.235], ["O", 0.6227, 0.7861, 0.5456], ["O", 0.3425, 0.8541, 0.6727], ["Sr", 0.7426, 0.9123, 0.4574], ["Sr", 0.6532, 0.3449, 0.0211], ["O", 0.1773, 0.8513, 0.3396], ["O", 0.0617, 0.2024, 0.4367], ["O", 0.2035, 0.3935, 0.3297], ["O", 0.9971, 0.619, 0.8542], ["Sr", 0.5929, 0.9305, 0.2284], ["La", 0.3836, 0.3082, 0.5977], ["O", 0.4459, 0.8702, 0.3471], ["Sr", 0.6157, 0.7277, 0.952], ["O", 0.5652, 0.6794, 0.7592], ["La", 0.7488, 0.0131, 0.8758], ["O", 0.1696, 0.4203, 0.9643], ["La", 0.4613, 0.2289, 0.2308], ["La", 0.8188, 0.4397, 0.5599], ["Sr", 0.3455, 0.7569, 0.0127], ["La", 0.0042, 0.3353, 0.0407], ["La", 0.4918, 0.061, 0.4754], ["La", 0.2401, 0.5093, 0.4739], ["O", 0.0567, 0.5, 0.1381], ["O", 0.8726, 0.2818, 0.6276], ["O", 0.03, 0.7654, 0.095], ["Sr", 0.2549, 0.4548, 0.1598], ["La", 0.2611, 0.2591, 0.9447], ["O", 0.2111, 0.3659, 0.623], ["O", 0.1727, 0.6226, 0.6199], ["Sr", 0.7427, 0.7081, 0.6785], ["O", 0.3418, 0.2936, 0.1034], ["O", 0.9513, 0.2884, 0.2147], ["O", 0.3423, 0.6616, 0.417], ["O", 0.8884, 0.0261, 0.5034], ["La", 0.2852, 0.8239, 0.4847], ["Sr", 0.9959, 0.4634, 0.3161], ["O", 0.8728, 0.6014, 0.3442], ["O", 0.0733, 0.892, 0.8139], ["O", 0.3394, 0.113, 0.8576], ["Sr", 0.0836, 0.0075, 0.4416], ["O", 0.5688, 0.9464, 0.879], ["O", 0.8069, 0.8509, 0.7897], ["Sr", 0.0985, 0.4818, 0.737], ["Sr", 0.8565, 0.7195, 0.1814], ["O", 0.5671, 0.5917, 0.3425], ["O", 0.7419, 0.3104, 0.4486], ["O", 0.4627, 0.0648, 0.1707], ["O", 0.1057, 0.8376, 0.5697]]}, "structure_after_r2scan": {"lattice_angstrom": [[12.191, -0.584, 0.684], [-0.584, 12.779, -0.414], [0.684, -0.414, 12.555]], "sites_fractional": [["O", 0.8188, 0.6678, 0.9948], ["La", 0.1399, 0.6223, 0.9988], ["La", 0.4639, 0.6949, 0.2688], ["O", 0.7353, 0.8239, 0.3215], ["O", 0.6287, 0.5187, 0.9168], ["Sr", 0.0585, 0.1077, 0.8653], ["O", 0.6484, 0.0903, 0.5697], ["La", 0.0119, 0.6717, 0.5529], ["Sr", 0.8381, 0.5254, 0.8733], ["O", 0.0164, 0.2928, 0.8091], ["La", 0.932, 0.8026, 0.9264], ["O", 0.4205, 0.1359, 0.6127], ["O", 0.6786, 0.3584, 0.7415], ["O", 0.5529, 0.7669, 0.1209], ["O", 0.4088, 0.4575, 0.5164], ["La", 0.1008, 0.2223, 0.2435], ["O", 0.1509, 0.0577, 0.2417], ["O", 0.8667, 0.7781, 0.5458], ["La", 0.8161, 0.1655, 0.4655], ["O", 0.5925, 0.3459, 0.2059], ["Sr", 0.7369, 0.2374, 0.2298], ["La", 0.5432, 0.4906, 0.7678], ["O", 0.3152, 0.9323, 0.0703], ["O", 0.1259, 0.2147, 0.0245], ["Sr", 0.4801, 0.6369, 0.5494], ["O", 0.1153, 0.0873, 0.6738], ["O", 0.8801, 0.5675, 0.669], ["O", 0.2933, 0.0066, 0.4723], ["Sr", 0.584, 0.4231, 0.3982], ["Sr", 0.1342, 0.9509, 0.0686], ["La", 0.7435, 0.6838, 0.4163], ["Sr", 0.5518, 0.1877, 0.7352], ["O", 0.0753, 0.5597, 0.4033], ["O", 0.6447, 0.5326, 0.5824], ["O", 0.6427, 0.1593, 0.9047], ["O", 0.6962, 0.0847, 0.3387], ["O", 0.8068, 0.9076, 0.0509], ["La", 0.1861, 0.7575, 0.756], ["O", 0.2873, 0.6507, 0.1537], ["O", 0.4713, 0.246, 0.4143], ["O", 0.2749, 0.7026, 0.8884], ["Sr", 0.4491, 0.0623, 0.9918], ["La", 0.816, 0.2455, 0.813], ["O", 0.4102, 0.3418, 0.7561], ["Sr", 0.3235, 0.9679, 0.2563], ["La", 0.044, 0.2234, 0.6036], ["La", 0.2808, 0.023, 0.6824], ["O", 0.8747, 0.0767, 0.8218], ["Sr", 0.9489, 0.9364, 0.6749], ["Sr", 0.515, 0.8419, 0.7362], ["O", 0.8262, 0.3614, 0.9668], ["La", 0.1062, 0.6836, 0.2594], ["O", 0.6224, 0.7833, 0.5704], ["O", 0.3456, 0.8496, 0.6614], ["Sr", 0.737, 0.9248, 0.4952], ["Sr", 0.6159, 0.3573, 0.0096], ["O", 0.158, 0.829, 0.355], ["O", 0.0221, 0.2064, 0.4158], ["O", 0.2528, 0.3555, 0.285], ["O", 0.0385, 0.636, 0.8575], ["Sr", 0.6371, 0.9289, 0.2153], ["La", 0.3599, 0.299, 0.5789], ["O", 0.4553, 0.8687, 0.3435], ["Sr", 0.6433, 0.7099, 0.955], ["O", 0.546, 0.6719, 0.7813], ["La", 0.7275, 0.9857, 0.9189], ["O", 0.1896, 0.4397, 0.9383], ["La", 0.4241, 0.2567, 0.2331], ["La", 0.7845, 0.4239, 0.5901], ["Sr", 0.3974, 0.7822, 0.0121], ["La", 0.0071, 0.3501, 0.021], ["La", 0.5088, 0.0776, 0.4475], ["La", 0.2323, 0.4935, 0.4584], ["O", 0.0708, 0.497, 0.1419], ["O", 0.8665, 0.2708, 0.6225], ["O", 0.0471, 0.7685, 0.0992], ["Sr", 0.2688, 0.4599, 0.1302], ["La", 0.2952, 0.2809, 0.9121], ["O", 0.1823, 0.3604, 0.5917], ["O", 0.1712, 0.6083, 0.6242], ["Sr", 0.7361, 0.7008, 0.6832], ["O", 0.4043, 0.3117, 0.0478], ["O", 0.935, 0.2836, 0.1891], ["O", 0.3348, 0.6537, 0.4197], ["O", 0.91, 0.0343, 0.5281], ["La", 0.2876, 0.8238, 0.4804], ["Sr", 0.938, 0.4544, 0.3003], ["O", 0.897, 0.638, 0.3013], ["O", 0.0901, 0.9136, 0.8642], ["O", 0.3396, 0.1135, 0.8458], ["Sr", 0.0902, 0.9996, 0.4246], ["O", 0.5475, 0.91, 0.9144], ["O", 0.7991, 0.8367, 0.8143], ["Sr", 0.1298, 0.4684, 0.7553], ["Sr", 0.8462, 0.7505, 0.1676], ["O", 0.5778, 0.6065, 0.3628], ["O", 0.7724, 0.3506, 0.4065], ["O", 0.4791, 0.0927, 0.194], ["O", 0.1088, 0.831, 0.6092]]}, "run_times": ["r²SCAN and HSE06 on the channel's crystal in our DFT code (4 atoms): 11 s on 16 vCPUs (Intel Xeon).", "melt, quench and vibrations of the glass with PET-MAD, 6 runs (99 atoms): 923 to 1,396 s each on 4 vCPUs (AMD EPYC, Intel Xeon).", "r²SCAN relaxation of the glass in our DFT code, 6 runs (99 atoms): 155 to 805 s each on 16 vCPUs (AMD EPYC, Intel Xeon).", "levels of the glass in our DFT code, once with HSE06 and twice with dielectric-dependent PBE0, 6 runs (99 atoms): 366 to 593 s each on 16 vCPUs (AMD EPYC).", "melt and quench of the insulator on the channel with PET-MAD, 10 runs (276 atoms): 1,069 to 6,337 s each on 16 vCPUs (AMD EPYC).", "r²SCAN relaxation of the stack in our DFT code, 10 runs (366 atoms): 748 to 1,651 s each on 16 vCPUs (Intel Xeon)."]}